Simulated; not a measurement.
{"formula": "HfCo4B4", "space_group": "P4_2/n", "property": "orbital make-up of the electronic states", "method": {"name": "r²SCAN, with Löwdin's projections of the states", "program": "our DFT code", "known_error": "In our tests on 61 crystals, our DFT code and VASP agreed within 0.05 eV on a centre and 1 point on a share nine times in ten, but another choice of orbitals often changes a share by 10 to 60% of itself, and typically moves a centre by 0.1 eV, or by 0.3 for an early metal's d and 0.7 for a metal's p."}, "notes": ["Our DFT code projects the states on free atoms' orbitals, made orthogonal by Löwdin's method, and our own script averages over energy, so counts and shares are approximate.", "A shell's centre is the mean energy of the middle 80% of its filled states, over all its element's atoms, and its marks are the means around their 10% and 90% points. Its count includes its share of the bonds, so a formally empty shell has one too.", "Energies are from the Fermi level, and states are counted down to −12 eV, or −17 for Hf 5d and B 2p. A shell may have gaps between its marks, so its centre is a mean and needn't be a level. Weight in a distant band can pull a mark far out, and the centre too.", "Densities of states are of both spins, and are converged to about 5%, except beside narrow peaks and in dips. Those at the Fermi level are averaged over about 0.1 eV, so beside a steep edge they take in its tail.", "The rest of the states lies in shells that aren't named, such as most elements' outer s, or in no orbital, as between the atoms. Most metals' empty p shells aren't projected on, so their neighbours' counts and shares take in part of that weight.", "These states are calculated without spin–orbit coupling, which would split Hf 5d.", "The remaining notes are on the crystal's structure and ground state.", "r²SCAN puts the magnetic metals Cr, Fe and Co too low in energy beside many of their compounds, so one that has been made can seem unstable, most of all where that element is among its competing phases.", "r²SCAN can give a metal moments that are too large, or that the real one lacks, and can choose the wrong order."], "values": {"filled_shells": {"Hf 5d": {"electrons_per_atom": 2.9, "centre_eV": -3.65, "lower_mark_eV": -8.8, "upper_mark_eV": -0.8}, "Co 3d": {"electrons_per_atom": 7.8, "centre_eV": -2.64, "lower_mark_eV": -5.4, "upper_mark_eV": -0.9}, "B 2p": {"electrons_per_atom": 2.7, "centre_eV": -4.99, "lower_mark_eV": -8.7, "upper_mark_eV": -1.8}}, "states_at_the_fermi_level_per_eV_per_atom": 0.21, "mean_states_per_eV_per_atom_in_ranges_from_the_fermi_level": {"−1.5 to 0 eV": 0.7, "−0.3 to 0 eV": 0.29, "0 to 0.3 eV": 0.26, "0 to 1.5 eV": 0.43}, "shares_at_the_fermi_level_percent": {"Co 3d": 62, "B 2p": 19, "Hf 5d": 13, "the rest": 6}, "states_at_the_fermi_level_per_eV_per_atom_of_its_element": {"Hf 5d": 0.24, "Co 3d": 0.29, "B 2p": 0.086}}, "structure": {"origin_choice": 2, "cell": {"a": 4.928, "c": 6.752}, "sites": [["Hf", "2a", 0.25, 0.25, 0.25], ["Co", "8g", 0.0011, 0.2225, 0.6164], ["B", "8g", 0.072, 0.7747, 0.0842]], "relaxed_in": "r²SCAN", "starting_structure": "a calculated one from the Alexandria database"}, "ground_state": {"method": "r²SCAN", "program": "our DFT code", "energy_above_hull_meV_per_atom": 51, "magnetic_order": "antiferromagnetic"}, "notes_on_the_results": {"notes": ["Within 1.5 eV of the Fermi level the density of states, per eV and atom and averaged over about 0.1 eV, is highest (1.37) at the lower end of that range. Within 1.5 eV of the Fermi level it is lowest (0.19) at +0.05 eV.", "The remaining notes are on the crystal's structure and ground state.", "The crystal's relaxation began in space group P4_2/nmc with 18 atoms in the primitive cell, and didn't keep that symmetry."]}, "run_times": {"this_property": ["Our DFT code, r²SCAN single point with density of states (36 atoms, 6×6×6 k-mesh, 11×11×11 k-mesh for the density of states, spin-polarised): 3.4 min on 16 vCPUs (AMD EPYC)."]}}